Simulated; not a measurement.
{"formula": "La2Ni3IrGe4", "space_group": "P-4m2", "property": "magnetic ground state among collinear orders", "method": {"name": "r²SCAN", "program": "dft", "known_error": "On metals of V to Ni other than oxides and halides in our tests, it told rightly whether a magnet has a net moment or is an antiferromagnet in 82 of 96, made strong magnets' net moments 14% too large on average, and gave moments to 13 of 22 that have no magnetic order. Its competing phases and elements may have used any of our builds. Put on one zero, their energies agreed within 0.13 meV per atom in nine of ten, but about one magnetic run in fifty ended in another state."}, "notes": ["The moments are spins alone, and a site's is that within a sphere whose radius is about 0.4 of its atom's shortest bond.", "A label such as Ni1 counts that element's sites, in the structure's order.", "The values with spin–orbit coupling rest on a further run, with no atom moved and the spins started along c. All the others leave it out.", "The polarisation is averaged over about 0.1 eV.", "Moments that are too large can reverse the polarisation's sign, as they do in iron.", "In our tests r²SCAN made most magnetic metals' net moments too large, a few by over half. A weak moment can be several times too large, and even a large one may not be real."], "caution": "Some of these results are doubtful; see the notes after them.", "values": {"magnetic_order": "ferromagnetic", "kind_of_order_is_decided_in_this_method": false, "net_moment_μB_per_formula_unit": 0.57, "magnetisation_T": 0.038, "site_moments_μB": {"Ni1": 0.44, "Ir": 0.15}, "spin_polarisation_at_fermi_level_percent": 12, "with_spin_orbit": {"sizes_of_spin_moments_μB": {"Ni": {"from": 0.01, "to": 0.38}}, "net_spin_moment_μB_per_formula_unit": 0.48}, "without_it_on_the_same_k_points": {"sizes_of_spin_moments_μB": {"Ni": {"from": 0.01, "to": 0.4}}, "net_spin_moment_μB_per_formula_unit": 0.49}, "list_of_orders": [{"order": "spins opposed in all of the Ni1–Ni1 pairs at 4.18 Å and none at 9.96 Å", "energy_meV_per_magnetic_atom": -1.1}, {"order": "spins opposed in none of the Ni1–Ni1 pairs at 4.18 Å and half at 9.96 Å", "energy_meV_per_magnetic_atom": -0.3}, {"order": "spins opposed in none of the Ni1–Ni1 pairs at 4.18 Å and all at 9.96 Å", "energy_meV_per_magnetic_atom": -0.2}, {"order": "parallel spins", "energy_meV_per_magnetic_atom": 0}]}, "structure": {"cell": {"a": 4.183, "c": 9.956}, "sites": [["La", "2g", 0, 0.5, 0.257], ["Ni", "1a", 0, 0, 0], ["Ni", "2g", 0, 0.5, 0.6211], ["Ir", "1b", 0.5, 0.5, 0], ["Ge", "1c", 0.5, 0.5, 0.5], ["Ge", "1d", 0, 0, 0.5], ["Ge", "2g", 0, 0.5, 0.8664]], "relaxed_in": "r²SCAN", "starting_structure": "a calculated one from the Alexandria database"}, "ground_state": {"method": "r²SCAN", "program": "dft", "energy_above_hull_meV_per_atom": 15}, "notes_on_the_results": {"notes": ["By their coarse meshes of k-points, the list's energies can be several meV off.", "The magnetic order is undecided, since the lowest states are too close to rank with confidence. One of them has opposed spins and no net moment, and the values are for another.", "No state is clearly lower than this one, of those found from nine collinear starts. The list's distances and energies, per magnetic atom, are from rougher runs with fewer k-points, on the structure relaxed from parallel spins. With the full k-points, and relaxed only where that promised a gain, the best other state lies 0.1 meV per magnetic atom lower. That is so slight that parallel spins are shown by convention. The list leaves out further states, from +1.1 up. The atoms that count as magnetic here are 1/3 of the Ni."]}}